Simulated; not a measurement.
{"film": "amorphous SnO₂", "gas": "O₂", "method": "Plane-wave PAW DFT in VASP 6.6.1, at Γ, in fixed periodic cells with one neutral molecule or atom of the gas. The learned potential PET-MAD-S 1.6, with D3, proposed the sites and paths, and chose the optimiser's steps. It knows no spin, so it was shown N₂ in place of O₂. The search can therefore miss places where O₂ takes an electron from the film or reacts with it. Any structure here was then relaxed on r²SCAN+rVV10's own forces, with a cutoff of 400 eV and VASP's standard PAW datasets for most non-metals. Those settings also gave the vibrations, and leave multiple bonds such as N₂'s about 1% too long. Energies are single points at those structures, with more accurate datasets and a cutoff of 600 eV, in r²SCAN+rVV10, rev-vdW-DF2, PBE0-D3(BJ) and r²SCAN. The last lacks long-range dispersion, and any of them may prefer another site or path than the first's. O₂ is held in its triplet. Energies have no zero-point or thermal term, unless they say so.", "cells": "The film is modelled by 6 periodic cells, with no surface, which were chosen from 8 for a low energy and a wide gap. First the learned potential PET-MAD-S 1.6 quenched them from the melt at a median of about 60 K/ps, with springs to keep hot anions from pairing. r²SCAN, in an earlier build of our DFT code, then aged each by keeping whichever of over 100 local disturbances lowered it, and r²SCAN+rVV10 relaxed it to zero stress. This case tried 5 of them, with their atoms relaxed again in VASP.", "check_against_measurements": "This case has no verdict of its own. r²SCAN+rVV10's medians, with zero-point energy, were compared with measurements by marks that were set beforehand. Plain, melt-quenched amorphous SiO₂ passes, against silica glass. For He, Ne, H₂, O₂, Ar and N₂ the barriers to diffusion are off by 0.11 eV (14%) on average, and the permeabilities, at 200 to 1,000 °C, by a factor of 5. With Kr too, the permeabilities' activation energies are off by 0.16 eV (19%). Ar's barriers are too high, and O₂'s and N₂'s too low. SiO₂ of ordinary density that was built by bond switching is too open: its permeabilities are about 30 times too high, and their activation energies just miss their mark of 25%. A looser set of four barriers to diffusion, whose real films may differ from these cells, is off by 44%, and misses its mark of 35%. He's in amorphous ZrSiO₄ is within 1%, and water's is too low by under 10% in SiO₂ and by about a quarter in porous SiCOH, but H₂'s in hydrogenated carbon is six times too high. Against membranes that probably have pores or defects, with no mark, the activation energies of He and H₂ in SiC:H are six to eight times too high, and in the most methylated SiCOH, He's is about 20% too high and CO₂'s a third of the measured one. So a deposited film may pass a gas far more easily than these cells do.", "known_errors": "These are of the barrier to permeation in r²SCAN+rVV10, with percentages of the values' mean size. A case's cells scatter by 0.42 eV (37%) on average, as a standard deviation, so a median of five is itself rough. In cells of 22 films, nearly all of light elements, eight k-points or single points in a second code (our DFT code) each moved it by under 0.01 eV (under 1%) on average. Relaxing at the final settings moved it by 0.02 eV (1%), mostly through one cell that fell by a fifth. In the learned potential, eight copies of the cell with one molecule lowered it by 0.04 eV (3%) on average, and by up to 0.12 eV, in the 20 that converged. A harder search from another seed gave the same value, to 0.03 eV, in 24 of 28 cells, a lower one in two, a higher one in one, and no path in one. ", "film_alone": {"atoms_in_a_cell": {"O": 70, "Sn": 35}, "density_g_per_cm3": 6.69, "median_gap_at_Γ_eV": {"r²SCAN+rVV10": 1.2, "rev-vdW-DF2": 0.68, "PBE0-D3(BJ)": 2.98, "r²SCAN": 1.22}}, "definitions": "A cell's path is the lowest that was found on which the gas can go on without end, in any one direction, through the periodic film. A window is a narrow place between two voids, and a top is a maximum of the energy along a path. The barrier to permeation is the highest top's energy minus the free gas's, and is negative where the whole path lies below that. The barrier to diffusion is that top's energy minus the cell's lowest site's, for a gas that has come to equilibrium among the sites. The gas has to stay whole, with no new covalent bond, though it may bind to a metal's ion, and H₂O, NH₃, HF and H₂ to any cation. Nothing here includes pinholes, cracks, grain boundaries, pores wider than a cell or transport after a reaction, any of which can carry far more in a real film. The potential searched the windows, dropping any hop in which the gas reacts, and it alone shows that a path joins up. DFT converged those of its tops that could be the highest, and their rivals, and then relaxed to both sides of the highest. A ring is a loop of the film's bonds at that top. The gas is followed in straight lines from the top to the minima on both sides, and may cross the smallest ring well before or after the top, which counts only if that ring is still whole. A larger ring is also named if one was found around the gas at the top. A top's lowest vibration is taken for the one along the path, and is left out. The gas's vibrations are harmonic, with the film held. One whose force constant is negative or under 0.05 eV/Å² is listed as soft, and is raised to that wherever it's used. The film's strain energy is that of its atoms as they stand, with the gas taken away, minus the relaxed film's. Two of the film's atoms count as bonded up to 0.33 Å beyond their covalent radii's sum, but not a metal to a metal, Si or Ge, nor two cations that only share an edge. A bond is listed as broken or made only if their distance also changes by more than 0.5 Å.", "cells_with_a_value": 5, "doubts": ["Some of these results are doubtful; see the notes after them."], "median_barrier_to_permeation_eV": {"r²SCAN+rVV10": 3.67, "rev-vdW-DF2": 3.74, "PBE0-D3(BJ)": 4.29, "r²SCAN": 4.05}, "methods_with_dispersion_agree_on_that": {"on_the_sign": true, "spread_eV": 0.62, "as_a_percent_of_r²SCAN+rVV10's": 17}, "median_barrier_to_diffusion_eV": {"r²SCAN+rVV10": 2.68, "rev-vdW-DF2": 2.31, "PBE0-D3(BJ)": 3.04, "r²SCAN": 2.71}, "r²SCAN+rVV10's_medians_with_the_gas's_zero-point_energy_eV": {"permeation": 3.73, "diffusion": 2.68}, "rough_permeability": {"about": "By transition-state theory at each cell's highest top alone: (kT/h) × (q_top/q_gas) × exp(−E/kT) × L²/(3V) ÷ RT. E is the barrier to permeation with no zero-point energy, L the path's repeat and V the cell's volume. q_top is the partition function of the gas's vibrations there, less the lowest, and q_gas the free ideal gas's in a unit volume, both from the bottoms of their wells. Every method takes r²SCAN+rVV10's vibrations. For a dilute gas, the flux through a film is this times the difference in pressure, divided by the thickness. It leaves out other paths and tops, tunnelling, the film's own motion and any change in the film on heating. It's therefore uncertain by a power of ten at best, and by many where the barrier is high, the film is cold or the cells differ.", "median_log10_of_mol_per_m_s_Pa": {"25 °C": {"r²SCAN+rVV10": -78.9, "rev-vdW-DF2": -79.5, "PBE0-D3(BJ)": -89.3, "r²SCAN": -85.3}, "200 °C": {"r²SCAN+rVV10": -55.7, "rev-vdW-DF2": -55.9, "PBE0-D3(BJ)": -62.3, "r²SCAN": -59.7}, "400 °C": {"r²SCAN+rVV10": -43.9, "rev-vdW-DF2": -44.1, "PBE0-D3(BJ)": -48.5, "r²SCAN": -46.7}}, "r²SCAN+rVV10's_in_each_cell": {"25 °C": [-78.9, -93.2, -64.4, -86.4, -77.1], "200 °C": [-55.7, -64.7, -46.4, -60.4, -54.4], "400 °C": [-43.9, -50.2, -37.3, -47.1, -42.8]}}, "by_cell": {"cell 1": {"search": "The potential tried 71 windows and relaxed 97 hops among 54 sites, in 59,969 force calls. The path repeats after 11.1 Å. DFT was run at 3 of its 7 tops, and at 3 of rival paths. It found a dip beside the highest, and so searched on beyond that.", "highest_top": {"energy_above_the_free_gas_eV": {"r²SCAN+rVV10": 3.67, "rev-vdW-DF2": 3.69, "PBE0-D3(BJ)": 4.29, "r²SCAN": 4.05}, "r²SCAN+rVV10": {"it_is": "a converged saddle", "zero-point_energy_above_the_free_gas's_eV": 0.06, "gas's_wavenumbers_per_cm": [270, 320, 410, 500, 1100], "gas's_bonds_Å": [1.31], "nearest_contacts_Å": "O···O 2.04, O···Sn 2.22, O···Sn 2.34, O···O 2.38, O···O 2.39, O···O 2.42", "gas's_Bader_charge": -0.5, "gas's_share_of_its_free_spin": 0.7, "from_its_centre_to_the_untouched_film's_nearest_atom_Å": 1.64, "film's_largest_move_Å": "O 0.48", "film's_strain_energy_eV": 1.38, "film's_bonds_changed": "none", "gas's_atoms_from_its_centre_Å": "O -0.39 -0.52 0.05; O 0.39 0.52 -0.05", "film's_atoms_within_4_Å_of_that_centre": "O -1.10 0.28 1.78; Sn 1.85 -0.75 -1.14; O -1.71 1.34 -0.82; O 0.08 -0.38 -2.30; O 1.85 -1.00 1.16; Sn -0.94 2.18 0.93; Sn 0.48 -1.06 2.66; O 2.81 0.91 -0.33; Sn -1.70 -1.42 -2.23; O 1.30 -2.75 -0.96; Sn -2.78 -0.92 1.40; O -3.11 -0.90 -0.61; Sn -1.12 1.62 -2.80; O -1.18 -2.27 2.27; O 0.59 3.36 0.95; O -1.68 -3.03 -1.02; Sn 3.17 0.64 1.66; O 0.19 2.94 -2.16; O 1.92 0.46 3.24; O 2.86 0.12 -2.71; O -3.65 1.14 1.13"}}, "barrier_to_diffusion_eV": {"r²SCAN+rVV10": 2.68, "rev-vdW-DF2": 2.31, "PBE0-D3(BJ)": 3.04, "r²SCAN": 2.71}, "the_step_across_that_top_in_r²SCAN+rVV10": {"gas's_move_Å": 4.0, "film's_largest_move_Å": 1.1, "smallest_ring_found_that_the_gas_passes_through": "Sn₄O₄", "larger_ring_found_around_the_gas_at_the_top": "Sn₅O₅", "top_above_the_minima_on_its_two_sides,_at_the_relaxations'_settings_eV": [0.44, 2.64]}}, "cell 2": {"search": "The potential tried 71 windows and relaxed 134 hops among 68 sites, in 73,725 force calls. The path repeats after 10.7 Å. DFT was run at 4 of its 10 tops, and at 0 of rival paths.", "highest_top": {"energy_above_the_free_gas_eV": {"r²SCAN+rVV10": 4.53, "rev-vdW-DF2": 4.51, "PBE0-D3(BJ)": 5.11, "r²SCAN": 4.91}, "r²SCAN+rVV10": {"it_is": "a structure that was relaxed across the path, where the energy was still rising", "zero-point_energy_above_the_free_gas's_eV": 0.05, "gas's_wavenumbers_per_cm": [250, 320, 330, 450, 1110], "gas's_bonds_Å": [1.343], "nearest_contacts_Å": "O···Sn 2.18, O···Sn 2.32, O···O 2.33, O···O 2.43, O···O 2.48, O···Sn 2.51", "gas's_Bader_charge": -0.87, "gas's_share_of_its_free_spin": 0.43, "from_its_centre_to_the_untouched_film's_nearest_atom_Å": 1.37, "film's_largest_move_Å": "O 2.07", "film's_strain_energy_eV": 5.58, "part_of_that_which_stays_once_the_film_is_relaxed_without_the_gas_eV": 0.1, "film's_bonds_changed": {"broken": {"Sn–O": 7}, "made": {"Sn–O": 4}}, "gas's_atoms_from_its_centre_Å": "O -0.44 -0.38 -0.34; O 0.44 0.38 0.34", "film's_atoms_within_4_Å_of_that_centre": "Sn 0.49 -1.47 -1.99; Sn 1.74 1.60 -1.14; O -0.52 1.98 1.72; O -0.04 2.44 -1.32; O 1.42 -2.38 -0.43; Sn -0.08 0.36 2.82; O -2.88 -0.10 0.00; O 2.86 0.12 -0.44; O 1.23 -1.17 2.38; O 1.22 0.28 -2.65; O -1.49 -1.03 2.31; Sn -2.12 -1.98 0.61; O -1.19 -2.50 -1.25; Sn 2.64 -1.35 0.83; O 1.81 1.31 2.75; Sn -3.06 1.23 -1.57; O 2.10 3.07 0.26; O -0.72 -3.50 1.15; O -3.00 2.54 0.00; O -0.46 -1.22 -3.74; Sn 1.15 3.22 2.07"}}, "barrier_to_diffusion_eV": {"r²SCAN+rVV10": 2.91, "rev-vdW-DF2": 2.69, "PBE0-D3(BJ)": 3.18, "r²SCAN": 2.91}}, "cell 3": {"search": "The potential tried 71 windows and relaxed 19 hops among 36 sites, in 21,333 force calls. The path repeats after 11.1 Å. DFT was run at 3 of its 5 tops, and at 2 of rival paths.", "highest_top": {"energy_above_the_free_gas_eV": {"r²SCAN+rVV10": 2.83, "rev-vdW-DF2": 2.95, "PBE0-D3(BJ)": 3.2, "r²SCAN": 3.19}, "r²SCAN+rVV10": {"it_is": "a converged saddle", "zero-point_energy_above_the_free_gas's_eV": 0.05, "gas's_wavenumbers_per_cm": [200, 250, 320, 370, 1360], "gas's_bonds_Å": [1.253], "nearest_contacts_Å": "O···O 2.15, O···O 2.31, O···O 2.46, O···O 2.58, O···O 2.59, O···O 2.73", "gas's_Bader_charge": -0.28, "gas's_share_of_its_free_spin": 0.86, "from_its_centre_to_the_untouched_film's_nearest_atom_Å": 1.43, "film's_largest_move_Å": "O 0.82", "film's_strain_energy_eV": 1.53, "film's_bonds_changed": "none", "gas's_atoms_from_its_centre_Å": "O -0.52 -0.01 -0.34; O 0.52 0.01 0.34", "film's_atoms_within_4_Å_of_that_centre": "O -1.72 -0.27 1.42; O 0.65 1.32 -1.82; O 0.44 -2.57 0.09; O 0.06 2.41 1.18; Sn -0.74 -2.03 1.77; O 1.93 -0.90 -1.93; Sn -1.55 1.55 2.04; O 2.96 -0.28 0.41; Sn 2.56 1.05 -1.18; Sn 0.30 -0.56 -2.97; Sn 0.04 3.01 -0.82; O -1.27 -1.71 -2.35; Sn 2.47 -2.21 -0.43; O 0.76 -1.39 2.98; O -2.09 -2.67 0.31; Sn -1.02 -3.36 -1.19; O 2.14 3.03 -0.44; Sn 2.71 -0.74 2.47; O -1.33 0.64 -3.45; O -3.48 0.80 -1.45; O -0.30 1.49 3.60; O 2.53 1.17 2.80; O -1.86 3.25 -1.39"}}, "barrier_to_diffusion_eV": {"r²SCAN+rVV10": 2.21, "rev-vdW-DF2": 2.2, "PBE0-D3(BJ)": 2.23, "r²SCAN": 2.2}, "the_step_across_that_top_in_r²SCAN+rVV10": {"gas's_move_Å": 2.6, "film's_largest_move_Å": 1.0, "smallest_ring_found_that_the_gas_passes_through": "Sn₅O₅", "top_above_the_minima_on_its_two_sides,_at_the_relaxations'_settings_eV": [1.73, 0.03]}}, "cell 4": {"search": "The potential tried 72 windows and relaxed 104 hops among 68 sites, in 71,088 force calls. The path repeats after 11.4 Å. DFT was run at 1 of its 10 tops, and at 4 of rival paths. It found a dip beside the highest, and so searched on beyond that.", "highest_top": {"energy_above_the_free_gas_eV": {"r²SCAN+rVV10": 4.11, "rev-vdW-DF2": 4.16, "PBE0-D3(BJ)": 4.49, "r²SCAN": 4.47}, "r²SCAN+rVV10": {"it_is": "the highest of a few structures that were relaxed across the path, as no saddle converged near the proposed one", "zero-point_energy_above_the_free_gas's_eV": 0.07, "gas's_wavenumbers_per_cm": [220, 290, 370, 480, 1390], "gas's_bonds_Å": [1.25], "nearest_contacts_Å": "O···O 2.15, O···O 2.17, O···Sn 2.17, O···O 2.37, O···O 2.48, O···O 2.51", "gas's_Bader_charge": -0.26, "gas's_share_of_its_free_spin": 0.82, "from_its_centre_to_the_untouched_film's_nearest_atom_Å": 1.28, "film's_largest_move_Å": "Sn 1.29", "film's_strain_energy_eV": 2.79, "film's_bonds_changed": {"broken": {"Sn–O": 2}, "made": {"Sn–O": 2}}, "gas's_atoms_from_its_centre_Å": "O 0.18 0.39 0.46; O -0.18 -0.39 -0.46", "film's_atoms_within_4_Å_of_that_centre": "O 1.64 1.52 -0.66; O -2.15 0.38 0.91; Sn -0.58 -0.51 2.29; O -1.48 0.58 -1.87; O 1.96 -1.58 -0.08; O -0.63 -2.23 1.35; Sn 2.66 -0.09 -1.08; O 1.04 -0.16 -2.70; Sn 0.52 -2.91 -0.24; O -1.22 -2.57 -1.14; O -0.29 1.32 2.94; O 1.57 -0.49 2.83; Sn -3.11 1.20 -0.97; O -0.01 3.38 0.86; Sn -0.34 1.13 -3.30; Sn 1.90 3.23 0.22"}}, "barrier_to_diffusion_eV": {"r²SCAN+rVV10": 2.45, "rev-vdW-DF2": 2.28, "PBE0-D3(BJ)": 2.46, "r²SCAN": 2.44}, "the_step_across_that_top_in_r²SCAN+rVV10": {"gas's_move_Å": 2.0, "film's_largest_move_Å": 2.0, "smallest_ring_found_that_the_gas_passes_through": "Sn₅O₅", "larger_ring_found_around_the_gas_at_the_top": "Sn₆O₆", "top_above_the_minima_on_its_two_sides,_at_the_relaxations'_settings_eV": [0.21, 0.94]}}, "cell 5": {"search": "The potential tried 72 windows and relaxed 41 hops among 40 sites, in 36,947 force calls. The path repeats after 11.0 Å. DFT was run at 6 of its 13 tops, and at 0 of rival paths.", "highest_top": {"energy_above_the_free_gas_eV": {"r²SCAN+rVV10": 3.6, "rev-vdW-DF2": 3.74, "PBE0-D3(BJ)": 3.92, "r²SCAN": 3.95}, "r²SCAN+rVV10": {"it_is": "a converged saddle", "zero-point_energy_above_the_free_gas's_eV": 0.05, "gas's_wavenumbers_per_cm": [130, 240, 290, 350, 1370], "gas's_bonds_Å": [1.253], "nearest_contacts_Å": "O···O 2.20, O···O 2.24, O···O 2.40, O···O 2.48, O···Sn 2.61, O···O 2.72", "gas's_Bader_charge": -0.22, "gas's_share_of_its_free_spin": 0.89, "from_its_centre_to_the_untouched_film's_nearest_atom_Å": 1.66, "film's_largest_move_Å": "Sn 1.80", "film's_strain_energy_eV": 2.65, "part_of_that_which_stays_once_the_film_is_relaxed_without_the_gas_eV": 1.06, "film's_bonds_changed": {"broken": {"Sn–O": 4}, "made": {"Sn–O": 3}}, "gas's_atoms_from_its_centre_Å": "O -0.23 0.54 -0.23; O 0.23 -0.54 0.23", "film's_atoms_within_4_Å_of_that_centre": "O -0.94 -0.10 2.08; O 1.59 1.77 -0.32; O -1.14 -0.48 -2.29; Sn 1.83 0.42 -1.83; O 1.12 -1.74 -1.65; O -2.85 -0.13 0.13; Sn -0.78 -2.43 -1.88; O -1.64 -2.85 0.08; Sn -2.58 1.13 1.74; O 3.18 -0.70 -0.71; Sn -2.20 -1.79 1.79; Sn 0.31 0.80 3.34; O 0.64 1.38 -3.19; Sn 2.53 -2.56 -0.31; O 1.57 2.06 2.54; Sn -3.20 -0.21 -1.85; O 0.98 -3.52 0.66; O -2.36 2.87 0.86; O 1.46 -0.82 3.53"}}, "barrier_to_diffusion_eV": {"r²SCAN+rVV10": 3.78, "rev-vdW-DF2": 3.73, "PBE0-D3(BJ)": 3.93, "r²SCAN": 3.79}, "the_step_across_that_top_in_r²SCAN+rVV10": {"gas's_move_Å": 4.7, "film's_largest_move_Å": 1.4, "smallest_ring_found_that_the_gas_passes_through": "Sn₅O₅"}}}, "notes_on_the_results": {"doubts": ["At cell 1's highest top, the gas has taken 0.5 of an electron, so it's partly an ion, which semilocal functionals tend to favour.", "At cell 1's highest top, some of the gas's spin has passed to the film.", "The search in cell 1 stopped at its limit, so a lower path is more likely to have been missed there.", "The relaxations from the two sides of cell 2's highest top ended in about the same place, so DFT hasn't shown what it joins.", "At cell 2's highest top, no saddle was accepted, and the energy was still rising along the proposed direction, so that value could be too low or too high.", "At cell 2's highest top, the gas has taken 0.9 of an electron, so it's partly an ion, which semilocal functionals tend to favour.", "At cell 2's highest top, some of the gas's spin has passed to the film.", "The search in cell 2 stopped at its limit, so a lower path is more likely to have been missed there.", "The search in cell 4 stopped at its limit, so a lower path is more likely to have been missed there.", "In cell 5, r²SCAN+rVV10 confirmed no saddle at 1 of the path's tops, and slid well aside and below the proposal there, so the value may be too low."]}, "run_times": ["r²SCAN+rVV10 relaxation and vibrations of the free gas, in VASP (2 atoms): 442 s on 16 vCPUs (AMD EPYC).", "single points in r²SCAN+rVV10, then rev-vdW-DF2, then r²SCAN, then PBE0-D3(BJ), in VASP, 16 runs (2 to 107 atoms): 340 to 21,654 s each on 16 vCPUs (AMD EPYC, Intel Xeon).", "r²SCAN+rVV10 relaxation of the film alone, in VASP, 14 runs (105 atoms): 371 to 2,879 s each on 16 vCPUs (AMD EPYC, Intel Xeon).", "the search for sites and paths with the learned potential PET-MAD-S 1.6, 5 runs (107 atoms): 3,517 to 11,018 s each on 16 vCPUs (AMD EPYC).", "r²SCAN+rVV10 relaxation of the gas at a site, in VASP, 12 runs (107 atoms): 1,242 to 3,859 s each on 16 vCPUs (AMD EPYC, Intel Xeon).", "r²SCAN+rVV10 search for the saddle at a top, in VASP, 28 runs (107 atoms): 1,653 to 17,974 s each on 16 vCPUs (AMD EPYC, Intel Xeon).", "r²SCAN+rVV10 relaxations from both sides of the highest top, in VASP, 5 runs (107 atoms): 4,609 to 12,537 s each on 16 vCPUs (AMD EPYC).", "single points in r²SCAN+rVV10, in VASP, 10 runs (105 atoms): 545 to 1,278 s each on 16 vCPUs (AMD EPYC, Intel Xeon).", "r²SCAN+rVV10 vibrations of the gas in the held film, in VASP, 10 runs (107 atoms): 2,421 to 7,931 s each on 16 vCPUs (AMD EPYC, Intel Xeon)."]}